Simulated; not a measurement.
{"formula": "Se", "space_group": "P3_221", "property": "relaxed structure and ground state", "method": {"name": "r²SCAN+rVV10", "program": "dft", "in_general": "The crystal is relaxed with density functional theory in a plane-wave PAW code, using r²SCAN+rVV10, with spin. That is r²SCAN, a meta-GGA functional, with the nonlocal rVV10 term for dispersion forces. DFT starts from a learned potential's guess (PET-MAD or PET-OMat) where that lies near the starting structure, and from the starting structure too where the guess goes far. A few collinear magnetic orders are tried wherever a moment survives, and the relaxation keeps the starting symmetry unless such an order lowers it. All this is at 0 K, for perfectly ordered crystals, without zero-point energy, spin–orbit coupling or a Hubbard U."}, "values": {"volume_Å3_per_atom": 26.84, "density_g_per_cm3": 4.89, "formation_energy_eV_per_atom": 0.0, "cohesive_energy_eV_per_atom": 2.7, "band_gap_eV": 1.06, "least_direct_gap_eV": 1.2, "magnetic_order": "none"}, "structure": {"cell": {"a": 4.296, "c": 5.037}, "sites": [["Se", "3a", 0.2284, 0, "2/3"]], "relaxed_in": "r²SCAN+rVV10", "starting_structure": "a measured one from the Crystallography Open Database", "before_relaxation": {"space_group": "P3_221", "cell": {"a": 4.355, "c": 4.949}, "sites": [["Se", "3a", 0.217, 0, "2/3"]]}}, "measured": ["Measured at an unlisted temperature: a = 4.355 Å and c = 4.949 Å (Wyckoff, Crystal Structures, volume 1, 1963; COD 9008579). The relaxed volume is 1.0% smaller. In the measured cell, the relaxed fractional coordinates put every atom within 0.05 Å of its measured place."], "notes_on_the_results": {"notes": ["Relaxed Se: space group P3_221, 3 atoms in the primitive cell, 26.84 Å³ per atom, 4.89 g/cm³", "Neighbours: Se has 2 Se at 2.39 Å (104° apart).", "The strongest bonds, judged by their lengths, form chains, and the shortest contact between those is Se–Se at 3.39 Å.", "Formation energy: 0.000 eV per atom, from trigonal Se (space group P3_121).", "Magnetism: no moments survive from a start with parallel spins.", "Band gap (r²SCAN+rVV10): 1.06 eV, indirect, from a point near k = (0.42, 0.16, 0.5) to H. At their nearest, the two edges' k-points lie 0.26 Å⁻¹ apart. The least direct gap is 1.20 eV, at a point near k = (0.35, 0.3, 0.5). Here k is in the reciprocal axes of the conventional cell."]}, "run_times": {"this_calculation": ["r²SCAN+rVV10 single point (3 atoms, 5×5×5 k-mesh, spin-polarised): 14 s on 4 vCPUs (Intel Xeon).", "r²SCAN+rVV10 relaxation, 3 runs (3 atoms): from 19 s (135 k-points, 5 steps) to 41 s (5×5×5 k-mesh, 8 steps) on 4 vCPUs (Intel Xeon), summing to 1.7 min.", "r²SCAN+rVV10 single point with band energies, 5 runs (3 atoms, 135 k-points): from 4 s (bands at 21 k-points) to 11 s (bands at 106 k-points) on 4 vCPUs (Intel Xeon), summing to 33 s.", "Together these used 9.8 vCPU-minutes."]}}